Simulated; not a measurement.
{"material": "amorphous SiO₂/largely crystalline HfO₂ with an oxide layer of Nd", "family": "dipole layers between amorphous silica and largely crystalline hafnia", "design": {"dopant": "Nd", "codopant": null, "share": 50}, "added_cations_1e14_per_cm2": {"Nd": 7.26}, "method": "Learned potentials made this structure. NEP89 quenched the two films, and PET-MAD relaxed them, and then, with every mass set to 25 u, melted the middle of the stack at 5000 K, held it at 3200 K for 4.5 ps, cooled it to 1400 K in 9 ps and then to 100 K, and relaxed it. r²SCAN in our DFT code at 500 eV (PAW, Γ point, dipole correction) then relaxed it for up to 12 steps, towards 0.12 eV/Å. Atoms tagged 0 stayed where the potentials put them, and those tagged 2 moved as one body. The undoped stacks' and crystalline oxides' values were calculated beforehand in our DFT code, with the same PAW files. A threshold shift is the vacuum step of a blank, which is the same stack with a layer of HfO₂, less this stack's. The learned potential is poor for open 4f shells, so it melted La in place of Nd, and only the DFT relaxation tells the two apart. There Nd is trivalent, with its 4f electrons held in the core, so their levels are left out of the gap.", "check_against_measurements": "This method missed its check: for six elements, differences between mean shifts were 0.32 V off, where 0.25 was allowed and predicting no change gives 0.44. That supports a large change's direction, and not its size. The other quantities are unchecked. No measured shift was compared for Nd.", "limits": "There is no silicon channel, gate metal or fixed charge, and the layer was put at the interface by hand. The potentials have no explicit long-range electrostatics. PET-MAD's energies favour large dipoles more than r²SCAN's do, so it probably exaggerates differences between layers. The slab's free faces can set its gap. The melt's height is fixed by an assumed volume for each oxide, which the added thickness mostly repeats.", "note": "This is one small glass. Its step scatters from glass to glass by 0.6 to 1.2 V, depending on the layer, so only the mean of many is a prediction. A state's shares are as our DFT code divides it among the atoms, and another division would give other shares.", "caution": "Some of these results are doubtful; see the notes after them.", "zero_of_the_shifts": "The blank only adds HfO₂ to HfO₂, which should shift nothing, yet its vacuum step lies 0.26 ± 0.05 V from that of the stack with no layer, for an unknown cause. So the zero of these shifts is unsure by about that much, and those from the blank were mostly more negative than the measured ones.", "threshold_shift_of_all_cells_V": {"mean": -0.508, "standard_error": 0.069, "cells": 127, "mean_from_the_stack_with_no_layer": -0.242}, "r2SCAN": {"vacuum_step_hafnia_less_silica_eV": -1.205, "slab_gap_eV": 4.112, "highest_filled_state_shares": {"O": 0.94, "Si": 0.0, "Hf": 0.02, "Nd": 0.03}, "lowest_empty_state_shares": {"O": 0.39, "Si": 0.0, "Hf": 0.6, "Nd": 0.0}, "threshold_shift_V": -0.413, "largest_force_left_eV_per_angstrom": 0.294, "dopants": {"Nd": {"effective_coordination_number": 5.61, "oxygen_bond_angstrom": 2.379, "share_of_its_oxygens_on_Si": 0.52, "share_of_its_oxygens_on_Hf": 0.55}}, "Si_O_Si_bridges": 40, "oxygens_on_one_Si": 16, "O_O_bonds": 0}, "structure_from_the_learned_potentials": {"cell_angstrom": [10.5, 10.5, 30.0], "elements": "O O O O O O Si Si O Si Si O Si Si O O O Si O O O O O Si O Si O O O O O O Si O O Si Si Si O Si O O O O Si O O O Si O O Si Si Si O Si O O O Si O Si O O O Si O O O Si O O O Hf O Hf O O Hf O O O O O Hf Hf O O O O O O Hf O Hf O O O O Hf O O O O O O Hf Hf Hf Hf O O Hf O O O Hf Hf O O O Hf O O O Hf Hf Hf O Hf O O O Hf Hf O O Hf O O O O O Hf Nd Nd O O Nd O Nd O O O O Nd O O O O O Nd Nd Nd", "tags": "01001011010111000000111110000110010111011001010100001110001000111111111121122112221212221211211211112221111212112222212221212222212112111211211111111111111111111111", "positions_angstrom": [[6.141, 8.973, 7.633], [9.954, 3.733, 11.512], [9.391, 1.949, 9.393], [10.166, 5.298, 6.587], [1.023, 7.747, 10.192], [6.963, 2.756, 8.746], [7.685, 3.846, 9.725], [3.841, 4.667, 15.186], [1.742, 6.793, 5.815], [4.664, 8.701, 10.707], [8.683, 5.002, 7.193], [8.594, 10.457, 11.442], [3.28, 4.82, 12.053], [0.215, 3.358, 19.316], [5.403, 3.307, 6.788], [3.148, 7.397, 7.992], [1.824, 9.548, 8.316], [3.17, 6.574, 6.587], [3.683, 3.306, 8.766], [4.172, 9.455, 9.382], [5.262, 9.735, 11.785], [4.558, 5.413, 11.28], [2.018, 5.877, 11.839], [2.763, 2.699, 9.924], [5.657, 7.493, 10.328], [0.199, 6.823, 6.337], [8.494, 9.266, 6.909], [4.538, 7.1, 5.859], [6.724, 8.22, 5.338], [3.017, 1.18, 10.241], [7.616, 2.986, 11.136], [7.877, 6.436, 6.972], [0.592, 8.653, 8.903], [1.239, 3.174, 9.538], [10.077, 9.801, 9.386], [9.003, 0.372, 9.921], [1.84, 7.492, 11.57], [5.553, 9.99, 13.38], [7.638, 0.006, 9.147], [8.408, 0.362, 12.989], [3.543, 6.207, 15.628], [3.407, 5.007, 6.839], [8.854, 4.558, 8.766], [1.199, 0.683, 14.173], [5.357, 8.448, 6.276], [7.08, 5.238, 10.405], [4.016, 9.436, 6.618], [8.988, 1.865, 13.109], [8.147, 7.855, 6.127], [7.968, 3.675, 6.508], [6.979, 1.038, 6.8], [7.304, 10.127, 7.621], [0.052, 2.564, 10.43], [5.634, 5.884, 10.175], [5.88, 8.727, 14.275], [4.506, 4.257, 7.754], [0.11, 7.644, 7.739], [5.345, 5.358, 8.668], [6.807, 0.54, 13.414], [3.329, 9.028, 8.066], [9.567, 7.525, 5.359], [6.842, 2.643, 7.136], [8.995, 9.932, 14.149], [3.206, 9.152, 15.943], [3.293, 8.205, 11.469], [3.838, 0.118, 15.637], [2.953, 3.396, 11.414], [2.819, 3.911, 16.252], [4.165, 0.226, 13.955], [8.604, 3.234, 12.392], [1.064, 8.102, 12.832], [2.901, 1.284, 16.226], [10.353, 3.546, 24.66], [5.072, 6.321, 20.428], [10.332, 7.901, 17.598], [10.352, 10.236, 23.135], [5.102, 9.118, 22.848], [6.905, 10.48, 21.002], [5.034, 1.15, 20.568], [5.101, 6.396, 22.648], [5.102, 3.866, 22.838], [6.85, 3.546, 24.658], [5.289, 4.93, 18.952], [8.602, 9.121, 22.842], [3.349, 8.853, 19.396], [6.852, 4.984, 23.129], [10.354, 6.352, 24.6], [10.35, 1.102, 24.612], [10.332, 5.784, 20.981], [1.601, 9.116, 22.843], [6.932, 5.185, 21.0], [3.367, 5.077, 20.977], [1.601, 7.644, 24.232], [6.794, 3.172, 17.405], [7.121, 4.16, 19.112], [8.603, 3.871, 22.846], [8.152, 5.939, 18.77], [6.654, 7.684, 20.718], [5.295, 3.992, 15.441], [7.545, 4.054, 15.68], [5.11, 1.145, 22.651], [8.602, 6.398, 22.646], [3.349, 8.792, 24.662], [0.737, 2.912, 20.776], [3.304, 10.403, 21.018], [9.059, 3.17, 19.485], [8.446, 1.33, 20.469], [1.602, 2.397, 24.237], [8.528, 6.694, 20.601], [5.101, 7.645, 24.235], [2.217, 7.174, 18.738], [3.382, 7.626, 20.898], [10.354, 4.982, 23.129], [3.352, 6.349, 24.604], [1.606, 6.393, 22.646], [10.35, 8.793, 24.659], [3.352, 10.23, 23.134], [8.628, 6.814, 16.861], [6.851, 6.352, 24.603], [6.852, 8.794, 24.661], [8.603, 1.151, 22.651], [1.699, 1.202, 20.318], [1.604, 3.864, 22.842], [5.303, 0.401, 16.321], [3.353, 3.543, 24.659], [3.353, 4.982, 23.129], [8.601, 7.648, 24.231], [5.103, 2.398, 24.233], [3.354, 1.101, 24.603], [6.823, 9.071, 19.284], [1.598, 1.144, 22.654], [6.606, 2.418, 20.172], [8.896, 8.474, 19.801], [6.852, 10.236, 23.136], [1.789, 6.125, 20.422], [5.084, 10.258, 19.124], [0.929, 4.761, 18.859], [8.602, 2.398, 24.238], [8.239, 0.259, 18.77], [10.246, 0.288, 20.674], [6.856, 1.104, 24.611], [1.64, 9.988, 19.022], [8.621, 2.343, 15.648], [10.155, 9.637, 18.59], [5.236, 7.678, 16.22], [10.22, 5.787, 13.381], [5.027, 7.768, 18.779], [9.152, 4.856, 16.612], [7.733, 0.365, 16.156], [3.513, 2.123, 19.716], [4.399, 2.652, 17.451], [7.38, 8.521, 17.362], [0.737, 4.57, 14.757], [3.51, 4.565, 13.603], [10.094, 0.007, 16.774], [0.656, 2.287, 15.742], [8.22, 4.314, 13.534], [7.012, 6.124, 15.883], [9.893, 7.083, 15.225], [0.803, 2.119, 18.422], [0.464, 1.304, 11.304], [0.605, 9.182, 15.123], [2.247, 0.298, 12.168], [1.329, 5.874, 16.778]]}, "structure_after_r2SCAN": {"cell_angstrom": [10.5, 10.5, 30.0], "elements": "O O O O O O Si Si O Si Si O Si Si O O O Si O O O O O Si O Si O O O O O O Si O O Si Si Si O Si O O O O Si O O O Si O O Si Si Si O Si O O O Si O Si O O O Si O O O Si O O O Hf O Hf O O Hf O O O O O Hf Hf O O O O O O Hf O Hf O O O O Hf O O O O O O Hf Hf Hf Hf O O Hf O O O Hf Hf O O O Hf O O O Hf Hf Hf O Hf O O O Hf Hf O O Hf O O O O O Hf Nd Nd O O Nd O Nd O O O O Nd O O O O O Nd Nd Nd", "tags": "01001011010111000000111110000110010111011001010100001110001000111111111121122112221212221211211211112221111212112222212221212222212112111211211111111111111111111111", "positions_angstrom": [[6.141, 8.973, 7.633], [10.123, 3.671, 11.445], [9.391, 1.949, 9.393], [10.166, 5.298, 6.587], [1.078, 7.749, 10.179], [6.963, 2.756, 8.746], [7.687, 3.858, 9.712], [4.045, 4.965, 15.047], [1.742, 6.793, 5.815], [4.763, 8.75, 10.687], [8.683, 5.002, 7.193], [8.604, 10.441, 11.44], [3.322, 4.962, 12.023], [0.616, 3.571, 19.118], [5.403, 3.307, 6.788], [3.148, 7.397, 7.992], [1.824, 9.548, 8.316], [3.17, 6.574, 6.587], [3.683, 3.306, 8.766], [4.172, 9.455, 9.382], [5.314, 9.779, 11.795], [4.548, 5.564, 11.198], [2.074, 6.076, 11.999], [2.818, 2.731, 9.965], [5.777, 7.566, 10.27], [0.199, 6.823, 6.337], [8.494, 9.266, 6.909], [4.538, 7.1, 5.859], [6.724, 8.22, 5.338], [3.3, 1.322, 10.468], [7.705, 3.042, 11.132], [7.877, 6.436, 6.972], [0.592, 8.653, 8.903], [1.297, 2.955, 9.411], [10.077, 9.801, 9.386], [9.005, 0.371, 9.918], [1.922, 7.657, 11.556], [5.665, 9.936, 13.397], [7.638, 0.006, 9.147], [8.424, 0.41, 12.964], [3.618, 6.517, 15.317], [3.407, 5.007, 6.839], [8.854, 4.558, 8.766], [1.475, 0.812, 14.149], [5.357, 8.448, 6.276], [7.086, 5.248, 10.391], [4.016, 9.436, 6.618], [8.997, 1.905, 13.07], [8.147, 7.855, 6.127], [7.968, 3.675, 6.508], [6.979, 1.038, 6.8], [7.304, 10.127, 7.621], [0.137, 2.449, 10.384], [5.681, 5.954, 10.13], [6.035, 8.609, 14.156], [4.506, 4.257, 7.754], [0.11, 7.644, 7.739], [5.345, 5.358, 8.668], [6.85, 0.555, 13.408], [3.329, 9.028, 8.066], [9.567, 7.525, 5.359], [6.842, 2.643, 7.136], [9.053, 10.05, 14.168], [4.083, 9.402, 16.568], [3.412, 8.232, 11.444], [4.321, 0.34, 15.817], [2.776, 3.662, 11.319], [3.119, 4.159, 16.145], [4.327, 0.103, 14.125], [8.761, 3.284, 12.322], [1.216, 8.482, 12.721], [3.267, 1.447, 16.278], [10.776, 3.786, 24.404], [5.474, 6.573, 20.166], [10.745, 8.238, 17.252], [10.774, 10.477, 22.878], [5.524, 9.358, 22.591], [7.322, 10.699, 20.757], [5.435, 1.315, 20.307], [5.524, 6.636, 22.392], [5.525, 4.107, 22.582], [7.272, 3.787, 24.401], [5.683, 5.114, 18.7], [9.024, 9.362, 22.586], [3.77, 9.05, 18.811], [7.274, 5.225, 22.872], [10.776, 6.593, 24.344], [10.772, 1.343, 24.355], [10.762, 6.064, 20.708], [2.023, 9.357, 22.587], [7.357, 5.404, 20.753], [3.781, 5.324, 20.714], [2.023, 7.884, 23.975], [7.192, 3.362, 17.189], [7.524, 4.366, 18.918], [9.025, 4.112, 22.59], [8.471, 6.211, 18.545], [7.076, 7.92, 20.516], [5.576, 4.608, 15.449], [8.037, 4.309, 15.576], [5.532, 1.386, 22.394], [9.024, 6.639, 22.389], [3.771, 9.033, 24.406], [1.146, 3.116, 20.564], [3.729, 10.67, 20.776], [9.46, 3.404, 19.279], [8.842, 1.561, 20.252], [2.024, 2.638, 23.98], [8.939, 6.933, 20.363], [5.523, 7.886, 23.978], [2.621, 7.327, 18.342], [3.796, 7.871, 20.45], [10.776, 5.223, 22.872], [3.775, 6.59, 24.348], [2.029, 6.634, 22.39], [10.772, 9.034, 24.402], [3.774, 10.471, 22.877], [9.018, 7.105, 16.706], [7.273, 6.593, 24.346], [7.274, 9.035, 24.404], [9.025, 1.391, 22.394], [2.142, 1.419, 20.082], [2.026, 4.105, 22.586], [5.758, 1.014, 16.194], [3.775, 3.784, 24.403], [3.775, 5.223, 22.873], [9.023, 7.889, 23.974], [5.526, 2.639, 23.976], [3.777, 1.342, 24.347], [7.222, 9.254, 19.031], [2.02, 1.384, 22.397], [7.008, 2.637, 19.948], [9.325, 8.678, 19.507], [7.274, 10.477, 22.879], [2.229, 6.38, 20.116], [5.523, 10.425, 18.872], [1.331, 4.956, 18.635], [9.024, 2.639, 23.981], [8.619, 0.499, 18.544], [10.646, 0.504, 20.424], [7.278, 1.344, 24.355], [2.047, 10.2, 18.796], [9.143, 2.652, 15.531], [10.567, 9.922, 18.383], [5.632, 7.503, 16.068], [10.466, 5.762, 13.291], [5.551, 7.884, 18.498], [9.573, 5.104, 16.568], [8.101, 0.806, 16.175], [3.953, 2.337, 19.424], [4.787, 3.036, 17.284], [7.752, 8.763, 17.089], [1.02, 4.549, 14.618], [3.769, 4.578, 13.5], [10.446, 0.326, 16.612], [1.111, 2.413, 15.709], [8.481, 4.444, 13.414], [7.584, 6.379, 15.566], [10.346, 7.143, 15.039], [1.172, 2.315, 18.227], [0.554, 1.183, 11.249], [0.585, 9.372, 14.952], [2.399, 0.289, 12.216], [1.554, 6.026, 16.543]]}, "notes_on_the_results": {"known_limit": "Where our DFT code holds a lanthanide's 4f shell in the core, it uses pslibrary's PAW files with an added f projector. That projector was set by agreement with VASP, so a repeat in VASP isn't wholly independent. "}, "run_times": ["melt and quench of 2 cells with the learned potential PET-MAD, 64 runs (164 atoms): 2,869 to 5,592 s each on 4 vCPUs (AMD EPYC, Intel Xeon).", "r²SCAN relaxation in our DFT code, 127 runs (164 atoms): 146 to 1,504 s each on 16 vCPUs (AMD EPYC, Intel Xeon).", "HSE06 single point in our DFT code, 4 runs (164 atoms): 504 to 680 s each on 16 vCPUs (AMD EPYC, Intel Xeon)."]}